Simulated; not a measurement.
{"material": "amorphous Al₂Si₂O₇ on monolayer MoSe₂", "family": "amorphous insulators on monolayer channels", "design": {"channel": "MoSe2", "host": "Si", "guest": "Al", "share": 0.5, "nitrogen": 0}, "what": "one cell of amorphous Al₂Si₂O₇", "formula": "Al22O77Si22", "method": "Quenched from the melt with the learned potential PET-MAD, which also gave the vibrations, and relaxed with its cell in r²SCAN (our DFT code). The gap with vibrations is from one snapshot, so its difference from the gap at rest is noisy. A gap is at Γ. It passes over one filled level for every 20 anions, and up to as many empty ones that are spread over fewer than ten atoms. The optical permittivity is from r²SCAN in VASP.", "check_against_measurements": {"summary": "This method failed its check, against 20 barriers for holes by photoemission on MoS₂ and WS₂ of one or more layers. A change of insulator was 1.31 eV off (root mean square), where 0.5 was allowed and predicting no change gives 1.28. The values were 1.0 eV off, and the worst, one each of TiO₂ and ZnO, 2.5 eV. Three changes of channel on silica were 0.95 eV off, against 0.57. Six conduction edges by internal photoemission were from 0.4 eV too low to 1.4 eV too high. These figures are from before hydrogen was tethered to the anions in the melt. The channel's gap, which the barrier for electrons subtracts, is unchecked, as are the density, the permittivity and the bonds.", "properties": {}}, "caveats": ["By our own rule, a cell is partly crystallised if its cations' strongest Bragg peak is over half a perfect crystal's. Glassy ones have 0.15 to 0.4 of it, and some lie between.", "The hybrid's gaps of these glasses can miss those of real films by about 2 eV either way. Silica's is 9.9 eV against a measured 8.9 (Afanas'ev and Stesmans, 2000)."], "quench_ps": 13.8, "partly_crystallised": false, "density_g_cm3": 2.3, "optical_permittivity_zz": 2.213, "gap_ev": {"r2scan": 5.0, "hse06": 6.114, "dielectric_dependent_pbe0": 8.943, "dielectric_dependent_pbe0_with_vibrations": 8.568}, "cations": {"Al": {"anions_around": 4.136, "median_bond_angstrom": 1.784}, "Si": {"anions_around": 4.0, "median_bond_angstrom": 1.619}}, "largest_force_left_ev_angstrom": 0.023, "structure_from_learned_potential": {"lattice_angstrom": [[12.064, 0.0, 0.0], [0.0, 12.064, 0.0], [0.0, 0.0, 12.064]], "sites_fractional": [["Al", 0.1233, 0.6887, 0.6663], ["Si", 0.7502, 0.2044, 0.6733], ["O", 0.7933, 0.378, 0.935], ["Al", 0.1111, 0.9117, 0.5949], ["O", 0.7039, 0.1139, 0.3345], ["O", 0.1656, 0.9319, 0.9525], ["O", 0.8296, 0.9307, 0.699], ["Si", 0.1667, 0.3867, 0.3566], ["Si", 0.1885, 0.8094, 0.0064], ["O", 0.9232, 0.9476, 0.2801], ["Si", 0.5663, 0.0255, 0.6111], ["O", 0.5492, 0.6743, 0.1881], ["Al", 0.8977, 0.8831, 0.4037], ["O", 0.6078, 0.91, 0.6668], ["O", 0.4046, 0.5551, 0.0742], ["O", 0.3097, 0.1257, 0.2104], ["Al", 0.04, 0.4772, 0.5778], ["O", 0.2025, 0.2159, 0.0178], ["O", 0.7113, 0.6197, 0.4866], ["Si", 0.9269, 0.0345, 0.1806], ["O", 0.8058, 0.0607, 0.1285], ["O", 0.1037, 0.8307, 0.7177], ["O", 0.2438, 0.9152, 0.3047], ["O", 0.0449, 0.1165, 0.906], ["O", 0.5709, 0.4454, 0.1729], ["Si", 0.5511, 0.5741, 0.8283], ["O", 0.1742, 0.7778, 0.5399], ["O", 0.216, 0.556, 0.8959], ["Al", 0.3576, 0.2097, 0.3315], ["O", 0.9862, 0.1489, 0.2133], ["O", 0.2176, 0.5109, 0.3524], ["Al", 0.074, 0.5928, 0.9089], ["Al", 0.9208, 0.0275, 0.7479], ["O", 0.3706, 0.0649, 0.3885], ["O", 0.1733, 0.8115, 0.1367], ["Al", 0.6744, 0.6431, 0.6182], ["O", 0.5921, 0.6785, 0.9049], ["O", 0.114, 0.3122, 0.8393], ["Si", 0.6263, 0.7998, 0.9556], ["Si", 0.1166, 0.1291, 0.5973], ["O", 0.4242, 0.5269, 0.2929], ["O", 0.8799, 0.3787, 0.1611], ["O", 0.4393, 0.062, 0.6224], ["Al", 0.3518, 0.9971, 0.5292], ["O", 0.8409, 0.5425, 0.3328], ["Al", 0.8258, 0.4116, 0.2902], ["O", 0.1863, 0.2257, 0.6576], ["Si", 0.1915, 0.3382, 0.7321], ["O", 0.6929, 0.8677, 0.8614], ["O", 0.1425, 0.4546, 0.6801], ["O", 0.6964, 0.7994, 0.0678], ["O", 0.9252, 0.3971, 0.599], ["O", 0.7839, 0.2292, 0.5428], ["Si", 0.2002, 0.7906, 0.2648], ["O", 0.2658, 0.6497, 0.6823], ["Al", 0.6793, 0.0707, 0.1859], ["O", 0.6459, 0.1207, 0.6599], ["O", 0.966, 0.9303, 0.8653], ["O", 0.0471, 0.6205, 0.5568], ["Al", 0.2906, 0.5283, 0.7651], ["Al", 0.3378, 0.6136, 0.9648], ["Al", 0.7554, 0.2332, 0.4031], ["Si", 0.4874, 0.5575, 0.1782], ["O", 0.5742, 0.5846, 0.6974], ["Si", 0.5825, 0.3317, 0.2413], ["Al", 0.3149, 0.7322, 0.5599], ["O", 0.5117, 0.8683, 0.9895], ["O", 0.9992, 0.9795, 0.0797], ["O", 0.6895, 0.3459, 0.3261], ["O", 0.9814, 0.5217, 0.9832], ["O", 0.7722, 0.9312, 0.4509], ["O", 0.0758, 0.3936, 0.458], ["O", 0.4276, 0.9452, 0.1867], ["O", 0.6347, 0.2347, 0.1533], ["O", 0.8984, 0.7322, 0.4256], ["O", 0.0279, 0.6524, 0.7804], ["O", 0.008, 0.8833, 0.4982], ["O", 0.8533, 0.153, 0.7399], ["O", 0.7362, 0.7367, 0.3018], ["O", 0.0306, 0.1765, 0.5107], ["Si", 0.7194, 0.864, 0.7283], ["O", 0.6016, 0.4579, 0.8716], ["Si", 0.7937, 0.654, 0.3866], ["Si", 0.046, 0.9934, 0.9587], ["Si", 0.684, 0.3509, 0.8676], ["O", 0.5724, 0.0661, 0.0708], ["O", 0.3589, 0.6263, 0.4764], ["Si", 0.3365, 0.0024, 0.2692], ["Si", 0.3249, 0.5917, 0.3538], ["O", 0.2602, 0.2944, 0.3854], ["O", 0.621, 0.2445, 0.9293], ["O", 0.1036, 0.3551, 0.2445], ["O", 0.3134, 0.3837, 0.7593], ["O", 0.4151, 0.5757, 0.8418], ["O", 0.3762, 0.8585, 0.5441], ["O", 0.0941, 0.7475, 0.3269], ["O", 0.4383, 0.2466, 0.0565], ["O", 0.2049, 0.0284, 0.5537], ["Al", 0.9994, 0.2849, 0.1791], ["Al", 0.3221, 0.1617, 0.0629], ["O", 0.7434, 0.7382, 0.6931], ["O", 0.5765, 0.0094, 0.4743], ["Si", 0.6733, 0.9861, 0.3871], ["O", 0.8828, 0.2995, 0.369], ["Al", 0.0459, 0.7356, 0.4603], ["O", 0.0486, 0.0371, 0.6738], ["Al", 0.0213, 0.7955, 0.8291], ["Al", 0.6489, 0.7772, 0.2011], ["Si", 0.0951, 0.2366, 0.946], ["Al", 0.9048, 0.4092, 0.0156], ["O", 0.4832, 0.2726, 0.3046], ["O", 0.7053, 0.3128, 0.7404], ["O", 0.3682, 0.0396, 0.0012], ["O", 0.0805, 0.7407, 0.955], ["O", 0.641, 0.9375, 0.261], ["Al", 0.9556, 0.2993, 0.4986], ["O", 0.3004, 0.7033, 0.2801], ["O", 0.0043, 0.2947, 0.0267], ["Si", 0.465, 0.9713, 0.057], ["Si", 0.5614, 0.2058, 0.0393], ["O", 0.3013, 0.7524, 0.9718]]}, "structure_after_r2scan": {"lattice_angstrom": [[12.344, 0.062, 0.07], [0.062, 11.744, 0.14], [0.07, 0.14, 12.172]], "sites_fractional": [["Al", 0.1222, 0.6828, 0.6645], ["Si", 0.737, 0.2021, 0.6762], ["O", 0.7958, 0.3785, 0.9337], ["Al", 0.1084, 0.9115, 0.5878], ["O", 0.7003, 0.1163, 0.3367], ["O", 0.1602, 0.9408, 0.9502], ["O", 0.827, 0.9274, 0.6986], ["Si", 0.1667, 0.3876, 0.344], ["Si", 0.1868, 0.8164, 0.0061], ["O", 0.9166, 0.9381, 0.2697], ["Si", 0.5671, 0.0161, 0.6194], ["O", 0.5495, 0.6821, 0.189], ["Al", 0.898, 0.8851, 0.3998], ["O", 0.6118, 0.8942, 0.6699], ["O", 0.407, 0.562, 0.0779], ["O", 0.3172, 0.13, 0.2125], ["Al", 0.0331, 0.4764, 0.5699], ["O", 0.2016, 0.2106, 0.0199], ["O", 0.7301, 0.6156, 0.5041], ["Si", 0.9186, 0.0317, 0.1727], ["O", 0.7986, 0.0652, 0.1297], ["O", 0.1011, 0.8299, 0.7114], ["O", 0.2399, 0.9211, 0.3021], ["O", 0.0457, 0.1249, 0.8989], ["O", 0.5708, 0.4499, 0.1711], ["Si", 0.5559, 0.5772, 0.8369], ["O", 0.1714, 0.7764, 0.5366], ["O", 0.2252, 0.559, 0.9002], ["Al", 0.3604, 0.2131, 0.3323], ["O", 0.9819, 0.1432, 0.208], ["O", 0.2182, 0.511, 0.3203], ["Al", 0.083, 0.59, 0.912], ["Al", 0.917, 0.0273, 0.7374], ["O", 0.3723, 0.0638, 0.3914], ["O", 0.1686, 0.8192, 0.1351], ["Al", 0.6881, 0.6373, 0.6329], ["O", 0.5977, 0.6778, 0.9148], ["O", 0.1254, 0.3239, 0.844], ["Si", 0.6311, 0.801, 0.9651], ["Si", 0.1203, 0.1313, 0.5942], ["O", 0.4276, 0.5305, 0.294], ["O", 0.8812, 0.3781, 0.1583], ["O", 0.4406, 0.0481, 0.6277], ["Al", 0.3537, 0.9933, 0.5322], ["O", 0.8411, 0.5386, 0.335], ["Al", 0.8245, 0.4086, 0.2855], ["O", 0.1835, 0.2255, 0.6618], ["Si", 0.1895, 0.3451, 0.7276], ["O", 0.694, 0.871, 0.8679], ["O", 0.1288, 0.4522, 0.6702], ["O", 0.7, 0.8012, 0.0757], ["O", 0.9247, 0.388, 0.5812], ["O", 0.7493, 0.2298, 0.5456], ["Si", 0.2003, 0.7946, 0.2609], ["O", 0.265, 0.649, 0.6812], ["Al", 0.6758, 0.0729, 0.1911], ["O", 0.6379, 0.1107, 0.68], ["O", 0.9683, 0.9325, 0.8566], ["O", 0.0396, 0.624, 0.5583], ["Al", 0.304, 0.5369, 0.773], ["Al", 0.3413, 0.621, 0.9691], ["Al", 0.7482, 0.2358, 0.4079], ["Si", 0.4889, 0.5641, 0.1792], ["O", 0.5803, 0.5868, 0.7066], ["Si", 0.5819, 0.3349, 0.2434], ["Al", 0.308, 0.7262, 0.5529], ["O", 0.5155, 0.8647, 0.9986], ["O", 0.9842, 0.9799, 0.0669], ["O", 0.6891, 0.3488, 0.3218], ["O", 0.9852, 0.5226, 0.983], ["O", 0.7768, 0.9341, 0.4515], ["O", 0.0767, 0.4049, 0.4436], ["O", 0.4295, 0.94, 0.1962], ["O", 0.6271, 0.2342, 0.1568], ["O", 0.9022, 0.7314, 0.4178], ["O", 0.0364, 0.6479, 0.784], ["O", 0.0084, 0.887, 0.4901], ["O", 0.847, 0.1539, 0.7312], ["O", 0.7257, 0.7309, 0.3157], ["O", 0.0472, 0.1799, 0.4975], ["Si", 0.7225, 0.8581, 0.737], ["O", 0.6015, 0.4561, 0.8823], ["Si", 0.7972, 0.651, 0.3934], ["Si", 0.04, 0.998, 0.9509], ["Si", 0.686, 0.3492, 0.8733], ["O", 0.5685, 0.0634, 0.0786], ["O", 0.3358, 0.6144, 0.4697], ["Si", 0.3391, 0.0024, 0.2735], ["Si", 0.3207, 0.5914, 0.3428], ["O", 0.259, 0.296, 0.3812], ["O", 0.627, 0.2402, 0.9375], ["O", 0.1014, 0.3463, 0.24], ["O", 0.3093, 0.3927, 0.7468], ["O", 0.4214, 0.5829, 0.848], ["O", 0.3752, 0.8502, 0.5335], ["O", 0.1011, 0.7433, 0.3266], ["O", 0.4371, 0.2483, 0.0512], ["O", 0.2084, 0.0269, 0.5575], ["Al", 0.9993, 0.2819, 0.1732], ["Al", 0.323, 0.1621, 0.0639], ["O", 0.7538, 0.7272, 0.7136], ["O", 0.5823, 0.0077, 0.4835], ["Si", 0.6744, 0.9861, 0.3928], ["O", 0.8769, 0.2924, 0.3689], ["Al", 0.0463, 0.7369, 0.4565], ["O", 0.0427, 0.0396, 0.6631], ["Al", 0.0265, 0.7946, 0.8271], ["Al", 0.651, 0.7801, 0.2093], ["Si", 0.1001, 0.2401, 0.9456], ["Al", 0.9051, 0.4097, 0.0124], ["O", 0.4841, 0.2767, 0.3092], ["O", 0.6995, 0.3132, 0.7464], ["O", 0.3679, 0.0336, 0.0108], ["O", 0.0863, 0.7422, 0.9535], ["O", 0.6406, 0.9368, 0.2688], ["Al", 0.9692, 0.3014, 0.4782], ["O", 0.3037, 0.7095, 0.2707], ["O", 0.0074, 0.2959, 0.0244], ["Si", 0.4654, 0.9667, 0.0664], ["Si", 0.5584, 0.2052, 0.043], ["O", 0.3005, 0.7618, 0.9746]]}, "run_times": ["r²SCAN and HSE06 on the channel in our DFT code, 2 runs (3 to 12 atoms): 10 to 58 s each on 16 vCPUs (AMD EPYC).", "melt, quench and vibrations of the glass with PET-MAD, 6 runs (121 atoms): 1,973 to 2,787 s each on 4 vCPUs (AMD EPYC).", "r²SCAN relaxation of the glass in our DFT code, 6 runs (121 atoms): 88 to 274 s each on 16 vCPUs (AMD EPYC).", "levels of the glass in our DFT code, once with HSE06 and twice with dielectric-dependent PBE0, 6 runs (121 atoms): 221 to 248 s each on 16 vCPUs (AMD EPYC).", "melt and quench of the film with PET-MAD, 16 runs (155 atoms): 986 to 2,612 s each on 4 vCPUs (AMD EPYC, Intel Xeon).", "relaxation of the sheet on the film with PET-MAD and D3, 16 runs (191 atoms): 326 to 920 s each on 4 vCPUs (AMD EPYC, Intel Xeon).", "r²SCAN+rVV10 relaxation of the stack in our DFT code, 16 runs (191 atoms): 73 to 183 s each on 16 vCPUs (AMD EPYC, Intel Xeon)."]}